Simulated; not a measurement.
{"formula": "RbCrUO6(OH)·H2O", "space_group": "P2_1/c", "property": "electric field gradients and quadrupole couplings", "method": {"name": "r²SCAN", "program": "dft", "known_error": "In our tests on 74 crystals, 83 quadrupole couplings of various elements lay typically 10% from the measured ones, and within 25% four times in five, though small ones can be far off."}, "notes": ["The gradients are for atoms at rest. Vzz is the tensor's principal value of largest size. A coupling is the size of eQVzz/h, for the isotope's tabulated quadrupole moment Q (Stone, IAEA, INDC(NDS)-0833, 2021). A site's number counts its element's sites in the structure's order. The gradients are calculated with harder PAW data than usual, which can change the gradients at elements other than U by about a tenth.", "Spin–orbit coupling is left out, which can move the gradients at and beside U. In our tests it moved some heavy elements' by next to nothing, and Bi's in Bi₂Se₃ by over half.", "Our tests had no ²H. Where water or a CH₃, NH₃ or NH₄ group turns, a measured coupling is an average, and can be far smaller.", "The remaining notes are on the crystal's structure and ground state.", "Where empty 5f levels set the gap, that in r²SCAN can be far narrower than a hybrid functional's, and we haven't tested it against measurement.", "With spin–orbit coupling a gap in r²SCAN is usually too narrow, so it needn't be nearer the real one than the gap without."], "caution": "Some of these results are doubtful; see the notes after them.", "values": {"sites": {"Rb": {"Vzz_1e21_V_per_m2": -4.4, "asymmetry": 0.48, "isotope": "87Rb", "quadrupole_coupling_size_MHz": 14.2, "highest_NQR_line_MHz": 7.37}, "Cr": {"Vzz_1e21_V_per_m2": -1.38, "asymmetry": 0.89, "isotope": "53Cr", "quadrupole_coupling_size_MHz": 5.0, "highest_NQR_line_MHz": 2.81}, "U": {"Vzz_1e21_V_per_m2": 99.3, "asymmetry": 0.13, "Vzz_axis": "towards a neighbouring O"}, "O1": {"Vzz_1e21_V_per_m2": -14.2, "asymmetry": 0.81, "isotope": "17O", "quadrupole_coupling_size_MHz": 8.78, "highest_NQR_line_MHz": 2.4}, "O2": {"Vzz_1e21_V_per_m2": 2.47, "asymmetry": 0.3, "isotope": "17O", "quadrupole_coupling_size_MHz": 1.53, "highest_NQR_line_MHz": 0.451}, "O3": {"Vzz_1e21_V_per_m2": 0.74, "asymmetry": 0.19, "isotope": "17O", "quadrupole_coupling_size_MHz": 0.456, "highest_NQR_line_MHz": 0.136}, "O4": {"Vzz_1e21_V_per_m2": 4.01, "asymmetry": 0.63, "isotope": "17O", "quadrupole_coupling_size_MHz": 2.48, "highest_NQR_line_MHz": 0.698}, "O5": {"Vzz_1e21_V_per_m2": 0.8, "asymmetry": 0.27, "isotope": "17O", "quadrupole_coupling_size_MHz": 0.496, "highest_NQR_line_MHz": 0.147}, "O6": {"Vzz_1e21_V_per_m2": 4.24, "asymmetry": 0.54, "isotope": "17O", "quadrupole_coupling_size_MHz": 2.63, "highest_NQR_line_MHz": 0.75}, "O7": {"Vzz_1e21_V_per_m2": 10.4, "asymmetry": 0.28, "isotope": "17O", "quadrupole_coupling_size_MHz": 6.44, "highest_NQR_line_MHz": 1.9}, "O8": {"Vzz_1e21_V_per_m2": 3.73, "asymmetry": 0.9, "isotope": "17O", "quadrupole_coupling_size_MHz": 2.31, "highest_NQR_line_MHz": 0.621}, "H1": {"Vzz_1e21_V_per_m2": 3.83, "asymmetry": 0.12, "isotope": "2H", "quadrupole_coupling_size_MHz": 0.265, "highest_NQR_line_MHz": 0.207}, "H2": {"Vzz_1e21_V_per_m2": 3.63, "asymmetry": 0.13, "isotope": "2H", "quadrupole_coupling_size_MHz": 0.251, "highest_NQR_line_MHz": 0.196}, "H3": {"Vzz_1e21_V_per_m2": 3.81, "asymmetry": 0.02, "isotope": "2H", "quadrupole_coupling_size_MHz": 0.263, "highest_NQR_line_MHz": 0.199}}}, "structure": {"cell": {"a": 8.23, "b": 11.599, "c": 9.224, "beta": 112.78}, "sites": [["Rb", "4e", 0.086, 0.2138, 0.4892], ["Cr", "4e", 0.298, 0.6428, 0.4788], ["U", "4e", 0.477, 0.5761, 0.1798], ["O", "4e", 0.0277, 0.6075, 0.7597], ["O", "4e", 0.1026, 0.62, 0.3519], ["O", "4e", 0.2837, 0.4916, 0.145], ["O", "4e", 0.2938, 0.7434, 0.0844], ["O", "4e", 0.3314, 0.1622, 0.2904], ["O", "4e", 0.3666, 0.5292, 0.5932], ["O", "4e", 0.4036, 0.5831, 0.9049], ["O", "4e", 0.4341, 0.6713, 0.3892], ["H", "4e", 0.0237, 0.0324, 0.7775], ["H", "4e", 0.1543, 0.5937, 0.8045], ["H", "4e", 0.4275, 0.6591, 0.8729]], "relaxed_in": "r²SCAN", "starting_structure": "a measured one from the Crystallography Open Database"}, "ground_state": {"method": "r²SCAN", "program": "dft", "energy_above_hull_meV_per_atom": 0, "magnetic_order": "none"}, "notes_on_the_results": {"notes": ["Among the atoms of U, Vzz lies along 2 different directions.", "Where the asymmetry is near 1, Vzz's sign and axis say little.", "The remaining notes are on the crystal's structure and ground state.", "The ground state's band edges weren't searched for again with spin–orbit coupling, so its gap with that may be too wide."]}, "run_times": {"this_property": ["r²SCAN single point with electric field gradients (56 atoms, 48 k-points, 800 eV cutoff): 2.5 min on 16 vCPUs (AMD EPYC)."]}}